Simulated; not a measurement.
{"formula": "Sr6AsN2Cl3", "space_group": "C2/m", "property": "spin–orbit splittings at the band edges", "method": {"name": "r²SCAN with spin–orbit coupling", "program": "dft", "known_error": "In our tests on 11 semiconductors with no atom heavier than tellurium, r²SCAN's split-off energies were typically 5% under the measured ones (in Carrier and Wei, arXiv:cond-mat/0403409), while its gaps are usually too narrow, and its spin splittings have had only one test against measurement (Sakano et al., arXiv:1205.3005)."}, "notes": ["The bands, and so the gap, were made self-consistent with spin–orbit coupling, with no atom moved.", "The crystal has an inversion, which with time reversal keeps every level twofold, so no band's spins are split.", "Coordinates of k are in the reciprocal axes of the conventional cell.", "The remaining notes are on the crystal's structure and ground state.", "The gap in r²SCAN+rVV10 is typically 20 to 30% too narrow, by our tests."], "structure": {"cell": {"a": 7.049, "b": 12.207, "c": 7.455, "beta": 108.6}, "sites": [["Sr", "4i", 0.3014, 0, 0.7994], ["Sr", "8j", 0.248, 0.3154, 0.8005], ["As", "2a", 0, 0, 0], ["N", "4g", 0, 0.3331, 0], ["Cl", "2d", 0, 0.5, 0.5], ["Cl", "4h", 0, 0.163, 0.5]], "relaxed_in": "r²SCAN+rVV10", "starting_structure": "a calculated one from the Alexandria database"}, "values": {"r²SCAN_gap_without_the_coupling_eV": 1.96, "r²SCAN_gap_with_the_coupling_eV": 1.95, "valence_top_at": "zone-boundary point k = (0, 1, 0)", "conduction_bottom_at": "zone-boundary point k = (0.5, 0.5, −0.5)", "valence_spin_splitting_meV": 0, "valence_spin_splitting_coefficient_α_eV_Å": 0, "conduction_spin_splitting_meV": 0, "conduction_spin_splitting_coefficient_α_eV_Å": 0}, "ground_state": {"method": "r²SCAN+rVV10", "program": "dft", "energy_above_hull_meV_per_atom": 49, "magnetic_order": "none"}, "notes_on_the_results": {"notes": ["Without the coupling, neither edge is a threefold level that lies clear of the other bands, so no split-off energy is given."]}, "run_times": {"this_property": ["r²SCAN single point, 2 runs (12 atoms): 24 s (32 k-points) and 65 s (135 k-points) on 4 vCPUs (Intel Xeon).", "r²SCAN single point with band energies (12 atoms, 32 k-points, bands at 78 k-points): 13 s on 16 vCPUs (Intel Xeon).", "r²SCAN single point with band energies (12 atoms, 32 k-points, bands at 30 k-points): 21 s on 4 vCPUs (Intel Xeon).", "r²SCAN+SOC single point with band energies (12 atoms, 32 k-points, with a search for the band edges over many further k-points): 27 s on 16 vCPUs (Intel Xeon).", "Together these used 18 vCPU-minutes."]}}